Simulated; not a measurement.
{"formula": "YScO3", "space_group": "Ibca", "property": "point defect", "of": {"defect": "Cl on O's site", "site": ["O", "16f", 0.1163, 0.1082, 0.1616]}, "method": {"name": "r²SCAN supercell at one k-point, searched from several starting structures in PBEsol, corrected for its size, and set against HSE06's band edges, with the energies of the states that are stable or nearly so from a larger supercell of 160 atoms", "program": "VASP 6.6.1, with our DFT code for the band edges and the permittivity, and pydefect 0.10.1 for the correction", "known_error": "Twenty donors' levels were 0.15 eV from measured ones on average, but the seven deeper than 0.1 eV were 0.4 off and the worst 1.4; formation energies were 0.5 eV off for Schottky and Frenkel pairs, nearly all in halides, and a like calculation of neutral oxygen vacancies was 0.8 eV off; those tests had no larger supercell."}, "notes": ["Only the nearest neighbours are listed, so longer bonds may be left out. An element's sites are numbered in the order in which the structure lists them. HSE06 often makes so wide a gap too narrow, by a few tenths of an eV or, in the widest, by over 2 eV, so levels may lie further from one edge or both than is given, and one just inside the true gap may be missed. The edges' error also passes into the formation energies of charged states, and of those with a shallow or localised carrier.", "The remaining notes are on the crystal's structure and ground state.", "The gap in r²SCAN is typically 20 to 30% too narrow, by our tests."], "caution": "Some of these results are doubtful; see the notes after them.", "values": {"host_band_gap_eV": 5.62, "stable_charges": null, "transition_levels": [{"charges": "+1/0", "above_valence_band_eV": null, "below_conduction_band_eV": null}, {"charges": "0/-1", "above_valence_band_eV": null, "below_conduction_band_eV": null}], "formation_energy_with_fermi_level_at_valence_band_top_eV": {"+1": -2.79, "0": null, "-1": 7.09}, "formation_energy_with_fermi_level_in_mid_gap_eV": 0.01, "growth_for_these_energies": {"favours_the_defect": "most", "chemical_potentials_from_elements_at_0_K_eV": {"Cl": -3.85, "O": -6.43}, "in_equilibrium_with": ["the phases into which the crystal would decompose, in its place", "elemental Sc", "solid Y₃ScO₆ (structure by analogy)", "solid YOCl from the Materials Project"]}, "unpaired_electrons": {"+1": 0, "0": 1, "-1": 0}}, "structure": {"cell": {"a": 10.187, "b": 10.213, "c": 10.293}, "sites": [["Y", "8d", 0.25, 0.0322, 0], ["Y", "8e", 0, 0.25, 0.0361], ["Sc", "8b", 0.25, 0.25, 0.25], ["Sc", "8c", 0.4626, 0, 0.25], ["O", "16f", 0.1098, 0.1505, 0.8744], ["O", "16f", 0.1163, 0.1082, 0.1616], ["O", "16f", 0.1577, 0.1224, 0.6182]], "relaxed_in": "r²SCAN", "starting_structure": "an ordered model of a disordered alloy, made by putting other elements into a structure from the Materials Project or the Crystallography Open Database and relaxing it with the learned potential PET-OMat"}, "ground_state": {"method": "r²SCAN", "program": "our DFT code", "energy_above_hull_meV_per_atom": 38, "magnetic_order": "none"}, "notes_on_the_results": {"notes": ["Charges from +1 to −1 were calculated, in a supercell of 80 atoms whose images lie 10.2 Å apart. There, at one mean-value k-point, away from Γ, VASP relaxed 45 defect structures with PBEsol, and then, with r²SCAN, the best at each charge that the defect held. A relaxation stops, often at its first step in the second functional, once it is predicted to gain under 4 meV more in the first or 8 meV in the second, and that gain is counted. One that runs out of steps may have up to 50 meV left. The size correction (after Kumagai and Oba) uses a static permittivity of 14.6 to 17.7 by axis. Each of three sites of O had its own search through the charges. The numbers here are for the site O2, on which the defect costs least in r²SCAN, to within 0.05 eV, at a charge of 0.", "Aligned by the mean electrostatic potential, HSE06's valence-band top lies 0.72 eV below r²SCAN's, and its conduction-band bottom 0.36 eV above r²SCAN's, whose gap is 4.54 eV with the supercell's settings. Unless it is said below, a deep level stays put while those edges move, so its depth changes by that edge's shift.", "With r²SCAN, VASP also relaxed the states that are stable or nearly so in a larger supercell, of 160 atoms whose images lie 14.4 Å apart, and corrected them likewise. That changed their energies by −0.01 eV at +1, +0.01 eV at 0, −0.02 eV at 0 with the electron trapped and +0.08 eV at −1. The results include those changes, while the structures, the relaxation that follows a capture and any other state's energy are the first cell's. Counting from the valence-band top, the first cell alone gave (+1/0) at 4.62 eV; (0/−1) unsettled at 5.18 eV. Not all of that is settled.", "The charges' crossing (+1/−1) lies 4.94 eV above the valence-band top.", "At a charge of +1, it has 2 Sc at 2.41 to 2.50 Å, 2 Y at 2.60 to 2.65 Å and 2 O at 2.67 to 2.84 Å, where O had 2 Sc at 2.12 to 2.19 Å, 2 Y at 2.28 Å and 2 O at 2.86 Å, and lies 0.3 Å off the site. At a charge of −1, it has 2 Sc at 2.41 to 2.52 Å, 2 Y at 2.63 to 2.67 Å and 2 O at 2.69 to 2.81 Å, where O had 2 Sc at 2.12 to 2.19 Å, 2 Y at 2.28 Å and 2 O at 2.86 Å, and lies 0.3 Å off the site. At a charge of 0 the defect has the localised electron. 32% of its orbital is on one Sc, with 36% in all on two Y nearby. The Sc's 6 bonds to O, of 2.09 to 2.24 Å, change by between −0.01 and +0.18 Å.", "These energies put the crystal 38 meV per atom above its competing phases of other formulas, so it is taken as level with them, which narrows the chemical potentials' range or fixes them.", "The following capture's numbers are only for information, and aren't settled, since the energy of one of its two charges isn't. At a charge of 0 the defect can capture a hole from the valence-band top, which frees 4.61 eV. The atoms then move, by 2.3 amu^½ Å in mass-weighted distance, and give 1.11 eV to phonons, so the emission peaks at 3.50 eV. Of that relaxation, 0.32 eV is the correction for the cell's size, mostly for the ions' polarisation beyond it. The motion and its forces are only those within the cell. By the forces that set off that motion, the phonons' mean energy is 56 meV, and so the Huang–Rhys factor is 20. That makes the band 0.59 eV wide at half its height in the cold, and 0.66 eV at 300 K. The two states' parabolas cross 2.8 eV up, which is the classical barrier to capture without light. Any error in HSE06's gap passes into these energies.", "The levels on the other sites are only for information, and are from r²SCAN's energies in the first supercell, counted from HSE06's valence-band top. On O1 it costs 0.33 eV more in mid-gap, and has (+1/0) at 4.50 eV; (0/−1) unsettled at 5.20 eV. On O3 it costs 0.72 eV more in mid-gap, and has (+1/0) at 4.61 eV; (0/−1) unsettled at 5.17 eV.", "At a charge of 0 the electron is loosely trapped. In our tests such ones came out up to 1.1 eV deeper than in HSE06, so that charge's energy and levels aren't settled.", "These numbers aren't settled, and are only for information. The charges that came out stable are +1, 0 and −1. With the Fermi level at the valence-band top, the formation energy came out at 1.82 eV at a charge of 0. A localised carrier's energy is from an orbital of the distorted cell without it, and moves with its band edge from r²SCAN to HSE06. Counted from the valence-band top, the runs put the level (+1/0) at 4.61 eV and the level (0/−1) at 5.27 eV.", "Cl₂ and O₂ are taken as no richer than at 1000 K and 1 bar, and all else is at 0 K. With the Fermi level less than 2.79 eV above the valence-band top its energy is below zero, so it would form until it had pushed the Fermi level back.", "The remaining notes are on the crystal's structure and ground state.", "Another structure of this formula, one from the Materials Project in space group Pnma, lies 23 meV per atom below the crystal."]}, "run_times": {"this_property": ["Our DFT code, r²SCAN single point (40 atoms, 3×3×3 k-mesh): 17 s on 4 vCPUs (AMD EPYC).", "Our DFT code, HSE06 single point with band energies (40 atoms, 16 k-points, bands at 5 k-points): 5.4 min on 16 vCPUs (Intel Xeon).", "Our DFT code, r²SCAN single point with band energies (40 atoms, 32 k-points, bands at 4 k-points): 28 s on 4 vCPUs (Intel Xeon 6975P-C).", "Our DFT code, r²SCAN DFPT Γ-point phonons, permittivity and Born charges with their ground state (40 atoms, 3×3×3 k-mesh, further k-points of its own for the field's response): 7 s on one H100 GPU.", "pydefect, finite-size charge corrections, 64 runs: 2 to 5 s each on 4 vCPUs (AMD EPYC), summing to 2.9 min.", "Its runs, timed or not, include those on the perfect crystal, and any on an element, but not those behind its hull of competing phases."]}}